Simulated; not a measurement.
{"formula": "MgAg4Au5", "space_group": "P4/mmm", "property": "relaxed structure and formation energy", "method": {"name": "r²SCAN", "program": "dft", "known_error": "On alloys and other crystals with few anions or none in our tests, it missed measured formation enthalpies by 0.05 eV per atom and volumes by 1.5% on average. Its competing phases and elements may have used any of our builds. Put on one zero, their energies agreed within 0.13 meV per atom in nine of ten, but about one magnetic run in fifty ended in another state."}, "notes": ["A learned potential took the relaxation's first steps, and DFT finished it. No distortion of lower symmetry was looked for, except any that an order of spins or orbitals brings, so the crystal may be unstable against one.", "The values with spin–orbit coupling rest on a further run, with no atom moved. All the others leave it out.", "The hull is built from a list of measured and predicted phases of these elements, in the same method. Most of those were relaxed by a learned potential and then loosely by DFT, which in a few left the potential's cell as it was.", "In our tests the cohesive energies of 22 transition metals missed by 0.4 eV per atom on average, and a compound carries its elements' errors in proportion.", "The states at the Fermi level are averaged over about 0.1 eV.", "A label such as Ag1 counts that element's sites, in the structure's order.", "The formation energy is relative to hcp Mg, fcc Ag and fcc Au.", "Our list of phases has no other structure of this formula, so none was compared."], "caution": "Some of these results are doubtful; see the notes after them.", "structure": {"cell": {"a": 3.468, "c": 14.594}, "sites": [["Mg", "1a", 0, 0, 0], ["Ag", "2g", 0, 0, 0.2007], ["Ag", "2g", 0, 0, 0.4002], ["Au", "1d", 0.5, 0.5, 0.5], ["Au", "2h", 0.5, 0.5, 0.0979], ["Au", "2h", 0.5, 0.5, 0.2997]], "relaxed_in": "r²SCAN", "before_relaxation": {"source": "a calculated one from the Alexandria database", "space_group": "P4/mmm", "cell": {"a": 3.456, "c": 15.122}, "sites": [["Mg", "1a", 0, 0, 0], ["Ag", "2g", 0, 0, 0.2005], ["Ag", "2g", 0, 0, 0.4002], ["Au", "1d", 0.5, 0.5, 0.5], ["Au", "2h", 0.5, 0.5, 0.0968], ["Au", "2h", 0.5, 0.5, 0.3]]}}, "values": {"formation_energy_eV_per_atom": -0.167, "energy_above_hull_meV_per_atom": 35, "cohesive_energy_eV_per_atom": 3.2, "band_gap_eV": 0.0, "states_at_fermi_level_per_eV_per_atom": 0.26, "unenhanced_sommerfeld_coefficient_mJ_per_K2_per_mol_of_atoms": 0.61, "density_g_per_cm3": 13.63, "volume_Å3_per_atom": 17.55, "magnetic_order": "none", "formation_energy_with_spin_orbit_eV_per_atom": -0.164, "band_gap_with_spin_orbit_eV": 0.0, "states_at_fermi_level_with_spin_orbit_per_eV_per_atom": 0.27, "dimensions_of_bonding": 3, "is_polar": false, "nearest_neighbours_Å": {"Mg–Au": 2.84, "Ag–Au": 2.85}, "neighbours": {"Mg": "8 Au at 2.84 Å and 2 Ag at 2.93 Å", "Ag1": "8 Au (4 at 2.85 and 4 at 2.87 Å), 1 Ag at 2.91 Å and 1 Mg at 2.93 Å", "Ag2": "8 Au (4 at 2.85 and 4 at 2.86 Å) and 2 Ag at 2.91 Å", "Au1": "8 Ag at 2.85 Å and 2 Au at 2.92 Å", "Au2": "4 Mg at 2.84 Å, 2 Au at 2.86 and 2.94 Å and 4 Ag at 2.87 Å", "Au3": "8 Ag (4 at 2.85 and 4 at 2.86 Å) and 2 Au at 2.92 and 2.94 Å"}, "shortest_distances_of_other_pairs_Å": {"Mg–Mg": 3.47}, "lowest_mixture_of_other_formulas": [{"formula": "MgAu3", "space_group": "Cmcm", "share_of_atoms": 0.4, "formation_energy_eV_per_atom": -0.408, "structure_is_from": "the Materials Project"}, {"formula": "Ag3Au", "space_group": "Pm-3m", "share_of_atoms": 0.32, "formation_energy_eV_per_atom": -0.059, "structure_is_from": "the Materials Project"}, {"formula": "Ag4Au3", "space_group": "Immm", "share_of_atoms": 0.28, "formation_energy_eV_per_atom": -0.074, "structure_is_from": "Alexandria"}], "energy_above_that_mixture_meV_per_atom": 35}, "notes_on_the_results": {"notes": ["In a separate calculation of its elastic constants at 0 K, a strain lowered the structure's energy, so it came out mechanically unstable. These values are for it undistorted.", "No lower state came from starting with parallel spins."]}, "run_times": {"relaxation_and_ground_state": ["The learned potential PET-MAD, first guess at the structure, which DFT may not use (10 atoms): 11 s on 4 vCPUs (AMD EPYC).", "r²SCAN single point, 5 runs (10 atoms): from 9 s (196 k-points, light settings) to 21 s (484 k-points) on 4 vCPUs (Intel Xeon), summing to 78 s.", "r²SCAN relaxation (10 atoms, 256 k-points, 5 steps): 9 s on 16 vCPUs (AMD EPYC).", "r²SCAN single point with band energies (10 atoms, 256 k-points, bands at 141 k-points): 12 s on 16 vCPUs (AMD EPYC).", "r²SCAN single point with density of states (10 atoms, 98 k-points, 784-point k-mesh for the density of states): 27 s on 4 vCPUs (Intel Xeon).", "r²SCAN+SOC single point with density of states (10 atoms, 98 k-points, 784-point k-mesh for the density of states): 47 s on 16 vCPUs (Intel Xeon).", "Together these used 26 vCPU-minutes."]}}